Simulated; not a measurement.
{"formula": "CuSbS", "space_group": "Pnma", "property": "optical response and colour of a metal", "method": {"name": "r²SCAN", "program": "dft", "known_error": "In our tests on 21 metals, its reflectance near 633 nm missed the measured one by 4 percentage points in the median, but by 19 to 28 in copper, TiN and AuAl₂, and in an earlier test by 38 in VN."}, "notes": ["The spectrum is that of independent particles, without local fields or spin–orbit coupling. The free electrons' damping isn't calculated, but taken as 0.1 eV. The transitions between bands are smeared by 0.1 eV, and their lifetimes, which would smooth peaks and dips, are left out.", "A reflectance is a flat surface's at normal incidence, and the colour is that of its mirror reflection in daylight. They and ε are means over polarisations. The film is free-standing and has that mean ε, and the sunlight is AM1.5G. The sphere is far smaller than the wavelength, and a value for a range is a mean over photon energy.", "r²SCAN puts the filled d bands of Cu too high, so any transitions from them begin too low, in a true metal by some tenths of an eV.", "The remaining notes are on the crystal's structure and ground state.", "r²SCAN puts Cu's and Ag's filled d levels too high, so such a compound's gap is typically 0.6 to 1.1 eV too narrow, and can close."], "caution": "Some of these results are doubtful; see the notes after them.", "values": {"unscreened_plasma_energy_of_free_electrons_eV": null, "polarisation_of_plasmon_and_onset": "none, as they are those of the mean ε", "lowest_plasmon_eV": null, "interband_onset_eV": null, "reflectance_percent": {"450 nm": 44, "550 nm": 41, "633 nm": 40, "650 nm": 40}, "permittivity_at_633_nm": {"ε1": 15, "ε2": 11}, "interband_ε2": {"0.5 eV": 3.9, "0.75 eV": 7.4, "1 eV": 6.1, "1.25 eV": 7.0, "1.5 eV": 6.4, "2 eV": 11, "3 eV": 14, "5 eV": 8.4}, "colour_CIELAB": {"L*": 70, "a*": 1, "b*": -2, "C*": 2}, "sunlight_absorbed_by_an_opaque_piece_percent": 61, "daylight_through_a_10_nm_film_percent": 32, "width_of_hyperbolic_range_eV": 0.0, "absorption_of_a_small_sphere_in_water_um2_per_um3": {"400 to 700 nm": 9.8, "700 to 1350 nm": 2.7}, "mean_interband_ε2_from_800_to_2500_nm": 6.5}, "structure": {"cell": {"a": 11.939, "b": 3.996, "c": 5.652}, "sites": [["Cu", "4c", 0.1869, 0.25, 0.0387], ["Sb", "4c", 0.0138, 0.25, 0.3227], ["S", "4c", 0.3191, 0.25, 0.3308]], "relaxed_in": "r²SCAN", "starting_structure": "a calculated one from the Alexandria database"}, "ground_state": {"method": "r²SCAN", "program": "dft", "energy_above_hull_meV_per_atom": 39, "magnetic_order": "none"}, "notes_on_the_results": {"notes": ["In this method it is a semimetal, whose few free carriers depend on how the Fermi level is smeared. Their plasma energy comes out under 0.1 eV, which is too rough to count as a value, and the plasmon gets none either.", "Up to 8 eV, the mean ε₂ of the transitions between bands has local peaks of 15 at 2.8 eV and 10 at 5.3 eV. It is already over 1 at 0.3 eV, the lowest energy that is looked at, so no onset is given.", "Between 0.5 and 5 eV, a small sphere of it in water absorbs with its most prominent peak at 4.12 eV, where its cross-section for each volume is 41 μm² per μm³ and ε is 0.30 + 5.7i for the polarisation that absorbs most. The sphere's plasmon needs ε₁ near −3.5 and a small ε₂.", "From 5.34 eV to 6.67 eV, ε₁ is negative for one polarisation and positive for another, and that is the widest of several such stretches. But to count as hyperbolic it has to be larger in size than ε₂ in both, and no such range is 0.05 eV wide. Within that stretch it comes nearest at 6.48 eV, where ε is −3.9 + 6.5i along a, 0.89 + 6.1i along b and −0.12 + 7.7i along c."]}, "run_times": {"this_property": ["r²SCAN single point with independent-particle optics (12 atoms, 216 k-points, 76 empty bands): 40 min on 4 vCPUs (AMD EPYC)."]}}